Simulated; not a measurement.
{"formula": "Na3Cu(NO3)(P2O7)·3H2O", "space_group": "P2_1/m", "property": "dielectric response", "method": {"name": "r²SCAN finite displacements for the vibrations and the Born charges, by forces and Berry phases, and HSE06 perturbation theory for the electronic permittivity, at 0 K, in its magnetic order", "program": "dft", "known_error": "In our tests of this method on magnetic insulators in which HSE06 gave a value, most of them with a U, the electronic permittivity was typically 5% from the measured one (12 crystals, whose mean errors reached 10%), and the static one typically 7% (15, many measured at room temperature, whose mean errors reached 21%), but no tested crystal was molecular or hydrogen-bonded."}, "notes": ["Perturbation theory here doesn't take r²SCAN with spin, so the electronic permittivity is HSE06's, on the same structure.", "Harmonic stretches of bonds to H lie several per cent above the real ones.", "Any group that turns in the real crystal, and would add to the static permittivity, is held here in one orientation.", "The indices and the reflectance, at normal incidence, hold well below the gap and above the vibrations, and the polarisability is by Clausius and Mossotti's relation. A single permittivity is a mean over directions, and the single index and the reflectance follow from the mean electronic permittivity. The principal indices are listed lowest first, and the birefringence is their spread.", "Tensors have x along a and y in the plane of a and b, and a Born tensor is that of the atom at its site's listed position, with a row for each direction of the field. An element's sites are numbered in the structure's order.", "The listed frequencies are harmonic, at Γ and transverse, with each degenerate set given once. Stability away from Γ wasn't calculated.", "The remaining notes are on the crystal's structure and ground state.", "r²SCAN can choose the wrong magnetic order, or give one to a crystal that really has none."], "caution": "The crystal's structure or ground state is in some doubt; see the notes after the results.", "structure": {"cell": {"a": 7.224, "b": 8.22, "c": 9.879, "beta": 107.21}, "sites": [["Na", "2e", 0.3369, 0.25, 0.569], ["Na", "4f", 0.4696, 0.0359, 0.18], ["Cu", "2a", 0, 0, 0], ["P", "2e", 0.2314, 0.25, 0.8716], ["P", "2e", 0.8264, 0.25, 0.7531], ["N", "2e", 0.1204, 0.25, 0.2768], ["H", "2e", 0.5896, 0.25, 0.0017], ["H", "2e", 0.7677, 0.25, 0.1337], ["H", "4f", 0.1698, 0.5744, 0.6129], ["H", "4f", 0.3006, 0.6077, 0.519], ["O", "2e", 0.0172, 0.25, 0.15], ["O", "2e", 0.0417, 0.25, 0.7324], ["O", "2e", 0.041, 0.25, 0.3742], ["O", "2e", 0.3012, 0.25, 0.3071], ["O", "2e", 0.4055, 0.25, 0.8168], ["O", "2e", 0.6262, 0.25, 0.1048], ["O", "2e", 0.6816, 0.25, 0.6072], ["O", "4f", 0.1855, 0.5952, 0.1649], ["O", "4f", 0.2223, 0.0941, 0.9537], ["O", "4f", 0.2864, 0.5353, 0.5946]], "relaxed_in": "r²SCAN", "starting_structure": "a measured one from the Crystallography Open Database"}, "values": {"static_permittivity": 5.73, "electronic_permittivity": 2.29, "ionic_permittivity": 3.44, "refractive_index": 1.51, "principal_refractive_indices": [1.479, 1.525, 1.538], "birefringence": 0.059, "reflectance_below_the_gap": 0.042, "electronic_polarisability_Å3_per_formula_unit": 20.1, "static_permittivity_tensor": [[5.08, 0, -0.38], [0, 7.05, 0], [-0.38, 0, 5.08]], "electronic_permittivity_tensor": [[2.33, 0, 0], [0, 2.19, 0], [0, 0, 2.36]], "born_charges_e": [{"site": "Na1", "mean": 1.14, "tensor": [[1.05, 0, -0.03], [0, 1.01, 0], [0.13, 0, 1.34]]}, {"site": "Na2", "mean": 1.11, "tensor": [[1.29, -0.17, 0.03], [-0.01, 1.07, -0.01], [0.08, 0.06, 0.97]]}, {"site": "Cu", "mean": 1.79, "tensor": [[1.59, 0.26, -0.07], [0.41, 2.0, -0.78], [-0.05, -0.33, 1.77]]}, {"site": "P1", "mean": 3.26, "tensor": [[3.28, 0, -0.28], [0, 3.78, 0], [0.1, 0, 2.73]]}, {"site": "P2", "mean": 3.39, "tensor": [[2.94, 0, 0.14], [0, 3.69, 0], [0.25, 0, 3.53]]}, {"site": "N", "mean": 1.88, "tensor": [[2.5, 0, -0.04], [0, 0.02, 0], [0.05, 0, 3.1]]}, {"site": "H1", "mean": 0.52, "tensor": [[0.56, 0, 0.41], [0, 0.35, 0], [0.19, 0, 0.63]]}, {"site": "H2", "mean": 0.59, "tensor": [[1.01, 0, 0.2], [0, 0.41, 0], [0.31, 0, 0.35]]}, {"site": "H3", "mean": 0.45, "tensor": [[0.5, -0.09, -0.09], [-0.06, 0.42, 0.05], [-0.18, 0.11, 0.42]]}, {"site": "H4", "mean": 0.67, "tensor": [[0.38, 0.14, -0.12], [0.19, 0.6, -0.34], [-0.27, -0.5, 1.03]]}, {"site": "O1", "mean": -1.1, "tensor": [[-0.94, 0, -0.31], [0, -0.49, 0], [-0.55, 0, -1.87]]}, {"site": "O2", "mean": -1.53, "tensor": [[-2.19, 0, -0.39], [0, -0.97, 0], [-0.44, 0, -1.44]]}, {"site": "O3", "mean": -1.07, "tensor": [[-1.3, 0, 0.61], [0, -0.37, 0], [0.81, 0, -1.54]]}, {"site": "O4", "mean": -0.99, "tensor": [[-1.76, 0, -0.25], [0, -0.37, 0], [-0.39, 0, -0.84]]}, {"site": "O5", "mean": -1.58, "tensor": [[-2.22, 0, 0.38], [0, -1.23, 0], [0.18, 0, -1.28]]}, {"site": "O6", "mean": -1.04, "tensor": [[-1.27, 0, -0.44], [0, -0.9, 0], [-0.29, 0, -0.94]]}, {"site": "O7", "mean": -1.73, "tensor": [[-1.19, 0, -0.28], [0, -1.33, 0], [-0.27, 0, -2.65]]}, {"site": "O8", "mean": -1.49, "tensor": [[-1.0, 0.05, -0.01], [0.09, -1.98, -0.76], [-0.08, -0.66, -1.49]]}, {"site": "O9", "mean": -1.48, "tensor": [[-1.36, -0.45, 0.25], [-0.44, -1.99, 0.58], [0.24, 0.43, -1.08]]}, {"site": "O10", "mean": -1.02, "tensor": [[-0.85, -0.1, 0.12], [-0.1, -0.94, 0.14], [0.2, 0.2, -1.28]]}], "infrared_active_frequencies_cm-1": [36, 74, 91, 93, 102, 105, 111, 111, 118, 127, 128, 135, 136, 149, 152, 160, 169, 170, 173, 176, 195, 203, 206, 212, 222, 225, 233, 252, 258, 258, 267, 282, 304, 306, 324, 336, 361, 389, 406, 414, 455, 476, 486, 510, 532, 547, 567, 574, 579, 623, 644, 674, 718, 726, 735, 750, 760, 817, 853, 868, 990, 1034, 1064, 1071, 1091, 1134, 1147, 1370, 1409, 1667, 1682, 1706, 3340, 3405, 3495, 3573, 3716, 3727], "permittivity_that_each_adds": [0.48, 0.04, 0.07, 0.04, 0.07, 0.12, 0.24, 0.24, 0.13, 0.08, 0.01, 0.08, 0.01, 0.0, 0.17, 0.01, 0.01, 0.0, 0.01, 0.05, 0.01, 0.15, 0.04, 0.03, 0.01, 0.04, 0.04, 0.07, 0.06, 0.01, 0.11, 0.01, 0.03, 0.07, 0.0, 0.07, 0.0, 0.03, 0.0, 0.07, 0.02, 0.09, 0.01, 0.0, 0.0, 0.05, 0.0, 0.09, 0.01, 0.0, 0.01, 0.01, 0.03, 0.0, 0.0, 0.02, 0.02, 0.0, 0.02, 0.03, 0.0, 0.02, 0.09, 0.0, 0.01, 0.05, 0.04, 0.03, 0.02, 0.0, 0.01, 0.0, 0.0, 0.01, 0.0, 0.0, 0.0, 0.0], "other_optical_frequencies_cm-1": [65, 73, 81, 88, 91, 101, 106, 113, 118, 124, 128, 136, 141, 145, 146, 157, 162, 176, 178, 192, 195, 203, 210, 214, 215, 234, 237, 261, 268, 274, 301, 306, 325, 339, 358, 378, 446, 482, 492, 513, 514, 531, 551, 569, 579, 596, 627, 645, 680, 726, 731, 734, 752, 767, 818, 842, 861, 973, 1048, 1058, 1071, 1127, 1162, 1162, 1392, 1413, 1671, 1683, 1705, 3344, 3395, 3497, 3568, 3713, 3722], "highest_polar_longitudinal_frequency_cm-1": 3736}, "ground_state": {"method": "r²SCAN", "program": "dft", "energy_above_hull_meV_per_atom": 0, "magnetic_order": "antiferromagnetic"}, "notes_on_the_results": {"notes": ["Of the 3.44 that the ions add to the mean permittivity, 0.48 comes from the vibration at 36 cm⁻¹ (kinetic energy 57% O, 28% Cu and 12% Na). The polar vibrations' mean frequency, weighted by what each adds and taken over inverse squares, is 85 cm⁻¹.", "The lowest optical vibration's kinetic energy is 57% O, 28% Cu and 12% Na, and the highest one's 94% H.", "The structure's symmetry forbids piezoelectricity.", "For comparison, the crystal was relaxed again and calculated wholly in PBEsol, with a U of 7 eV on Cu. Its volume there is 1.2% larger. Its gap on the k-mesh is then 2.40 eV. That gives a mean electronic permittivity of 2.51 and a static one of 6.81, with the lowest vibration at 34 cm⁻¹. That relaxation, and any run in PBEsol with phonons or Berry phases, count in this record's times, but not in its values.", "The remaining notes are on the crystal's structure and ground state.", "Without a U, the gap in r²SCAN of a compound with moments on an open d shell can be several times too narrow."]}, "run_times": {"this_property": ["r²SCAN finite-difference Γ-point phonons with their ground state (52 atoms, 30 k-points, spin-polarised): 35 min on 16 vCPUs (AMD EPYC).", "r²SCAN single point with Berry-phase polarisation, 92 runs (52 atoms, 48 k-points, spin-polarised): 16 s to 3.6 min each on 16 vCPUs, summing to 76 min.", "HSE06 single point (52 atoms, 12 k-points, spin-polarised): 40 s on 16 vCPUs (AMD EPYC).", "HSE06 DFPT permittivity and Born charges with their ground state (52 atoms, 12 k-points, further k-points of its own for the field's response, spin-polarised): 7.6 min on 32 vCPUs (AMD EPYC).", "PBEsol+U single point, 3 runs (52 atoms, spin-polarised): from 8 s (24 k-points) to 62 s (72 k-points) on 16 vCPUs, summing to 95 s.", "PBEsol+U search for the lowest filling of the orbitals (52 atoms, 6 k-points, spin-polarised, light settings): 18 s on 4 vCPUs (AMD EPYC).", "PBEsol+U relaxation (52 atoms, 24 k-points, spin-polarised, 8 steps): 32 s on 16 vCPUs (AMD EPYC).", "PBEsol+U single point with band energies, 2 runs (52 atoms, 72 k-points, spin-polarised): 61 s (bands at 79 k-points) and 62 s (bands at 78 k-points) on 16 vCPUs.", "PBEsol+U DFPT Γ-point phonons, permittivity and Born charges with their ground state (52 atoms, 30 k-points, further k-points of its own for the field's response, spin-polarised): 8.9 min on 16 vCPUs (AMD EPYC).", "Together these used 37 vCPU-hours."]}}